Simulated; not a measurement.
{"formula": "C4H8Cl3MnN", "space_group": "Cmc2_1", "property": "relaxed structure and formation energy", "method": {"name": "r²SCAN+rVV10", "program": "dft", "known_error": "On molecular and organic crystals with hydrogen in our tests, none with a Hubbard U, it put 14 formation energies 0.1 eV per atom below their measured enthalpies, and made volumes 5% too small, on average. Its competing phases and elements may have used one too. Put on one zero, their energies agreed within 0.13 meV per atom in nine of ten, but about one magnetic run in fifty ended in another state."}, "notes": ["The hull is built from a list of measured and predicted phases of these elements, in the same method. Most of those were relaxed by a learned potential and then loosely by DFT, which in a few left the potential's cell as it was.", "In our tests the cohesive energies of 22 transition metals missed by 0.4 eV per atom on average, and a compound carries its elements' errors in proportion.", "The formation energy leaves out zero-point energy, which matters with so much hydrogen, and in our tests those of compounds rich in N–H bonds lay 0.06 to 0.19 eV per atom below their measured enthalpies.", "An organic compound can lie far above the hull and still keep, since its bonds change only over high barriers.", "The groups are judged by their atoms' distances, and leave out bonds to metals.", "A label such as H1 counts that element's sites, in the structure's order.", "The formation energy is relative to N₂ molecules, H₂ molecules, antiferromagnetic δ-Mn (lower in r²SCAN+rVV10 than its usual form), graphite and Cl₂ molecules.", "Our list of phases has no other structure of this formula, so none was compared.", "Without a U, the gap in r²SCAN+rVV10 of a compound with moments on an open d shell can be several times too narrow.", "r²SCAN+rVV10 can choose the wrong magnetic order, or give one to a crystal that really has none."], "values": {"formation_energy_eV_per_atom": -0.488, "energy_above_hull_meV_per_atom": 133, "cohesive_energy_eV_per_atom": 4.12, "band_gap_eV": 3.54, "gap_is_direct": false, "least_direct_gap_eV": 3.56, "density_g_per_cm3": 1.94, "volume_Å3_per_atom": 11.66, "magnetic_order": "antiferromagnetic", "kind_of_order_is_decided_in_this_method": true, "net_moment_μB_per_formula_unit": 0.0, "covalent_groups_of_non_metals_per_formula_unit": {"C4H8N": 1}, "dimensions_of_bonding": 1, "is_polar": true, "nearest_neighbours_Å": {"N–H": 1.03, "H–C": 1.08, "H–Cl": 2.35, "Mn–Cl": 2.51}, "neighbours": {"N": "2 H at 1.03 Å (106° apart) and 2 C at 1.51 and 1.52 Å (C–N–C 109°)", "H1, H2, H3 and H5": "1 C at 1.08 to 1.09 Å", "H4": "1 N at 1.03 Å, facing 1 Cl at 2.35 Å (N–H···Cl 140°)", "Mn": "6 Cl at 2.51 to 2.57 Å [MnCl₆ octahedron, angles 83 to 99°]", "C1 and C2": "2 H at 1.09 Å (109° apart), 1 C at 1.49 Å and 1 N at 1.51 to 1.52 Å (C–C–N 103°)", "C3 and C4": "1 H at 1.08 Å and 2 C (1 at 1.33 and 1 at 1.49 Å) (C–C–C 112 to 113°)", "Cl1": "2 Mn at 2.56 and 2.57 Å (77° apart)", "Cl2": "1 H at 2.35 Å (bonded to another atom) and 2 Mn at 2.51 and 2.53 Å (Mn–Cl–Mn 79°)"}, "shortest_distances_of_other_pairs_Å": {"Mn–Mn": 3.2}, "lowest_mixture_of_other_formulas": [{"formula": "NH4MnCl3", "space_group": "P2_1/c", "share_of_atoms": 0.529, "formation_energy_eV_per_atom": -1.03, "structure_is_from": "Alexandria"}, {"formula": "CH4", "space_group": "I-43m", "share_of_atoms": 0.294, "formation_energy_eV_per_atom": -0.258, "structure_is_from": "the Materials Project"}, {"formula": "C", "share_of_atoms": 0.176}], "energy_above_that_mixture_meV_per_atom": 133}, "measured": ["Measured at an unlisted temperature: a = 7.361 Å, b = 17.490 Å and c = 6.466 Å (Ye et al., Journal of the American Chemical Society, 2015; COD 4129569). The relaxed volume is 4.8% smaller. In the measured cell, the relaxed fractional coordinates put every atom but H within 0.09 Å of its measured place, and every H within 0.23 Å. A measured place of H is often rough, above all where it was found with X-rays, which hardly see H and put it too near the atom that it is bonded to.", "Measured: volume 12.24 Å³/atom (273 K, diffraction)."], "structure": {"cell": {"a": 7.175, "b": 17.257, "c": 6.404}, "sites": [["N", "4a", 0, 0.1222, -0.0084], ["H", "4a", 0, 0.2449, 0.4052], ["H", "4a", 0, 0.3175, 0.0511], ["H", "8b", 0.1232, 0.1039, 0.2892], ["H", "8b", 0.1139, 0.0912, 0.9432], ["H", "8b", 0.1237, 0.2065, 0.7907], ["Mn", "4a", 0, 0.4981, 0.8763], ["C", "4a", 0, 0.1321, 0.2258], ["C", "4a", 0, 0.2015, 0.8894], ["C", "4a", 0, 0.2178, 0.2527], ["C", "4a", 0, 0.2553, 0.0715], ["Cl", "4a", 0, 0.3841, 0.6212], ["Cl", "8b", 0.2398, 0.4479, 0.1317]], "relaxed_in": "r²SCAN+rVV10", "before_relaxation": {"source": "a measured one from the Crystallography Open Database", "space_group": "Cmc2_1", "cell": {"a": 7.361, "b": 17.49, "c": 6.466}, "sites": [["N", "4a", 0, 0.1208, 0], ["H", "4a", 0, 0.2426, 0.3792], ["H", "4a", 0, 0.3053, 0.0569], ["H", "8b", 0.0998, 0.1113, 0.2799], ["H", "8b", 0.1055, 0.0929, 0.9566], ["H", "8b", 0.1063, 0.2046, 0.8141], ["Mn", "4a", 0, 0.4983, 0.8759], ["C", "4a", 0, 0.1326, 0.2238], ["C", "4a", 0, 0.1979, 0.8982], ["C", "4a", 0, 0.2166, 0.2485], ["C", "4a", 0, 0.2506, 0.0715], ["Cl", "4a", 0, 0.3852, 0.6213], ["Cl", "8b", 0.2349, 0.4477, 0.1312]]}}, "notes_on_the_results": {"notes": ["DFT reaches this structure both by itself and after a learned potential has taken the relaxation's first steps. No distortion of lower symmetry was looked for, except any that an order of spins or orbitals brings, so the crystal may be unstable against one.", "Through its 6 Cl, Mn shares faces with 2 Mn. That count leaves out N and C.", "The strongest bonds, judged by their lengths, form chains and separate C₄H₈N groups, and the shortest contact between those is H–Cl at 2.35 Å. Between atoms other than H it is N–Cl at 3.20 Å.", "The relaxed crystal is itself among the listed phases, and the Materials Project or the COD lists a sample in its space group.", "The band gap is indirect, from the zone-boundary point k = (0, 1, 0) to the zone-boundary point k = (0, 1, 0.5). The least direct gap lies at Γ. Here k is in the reciprocal axes of the conventional cell."]}, "run_times": {"relaxation_and_ground_state": ["The learned potential PET-OMat, first guess at the structure, which DFT may not use (34 atoms): 20 s on 4 vCPUs (AMD EPYC).", "r²SCAN+rVV10 single point, 15 runs (spin-polarised): from 9 s (34 atoms, 24 k-points, light settings) to 36 s (68 atoms, 24 k-points, light settings) on 16 vCPUs (AMD EPYC), summing to 3.9 min.", "r²SCAN+rVV10 relaxation, 6 runs (34 atoms, spin-polarised): from 14 s (24 k-points, 2 steps) to 50 s (120 k-points, 6 steps) on 16 vCPUs (AMD EPYC), summing to 3.2 min.", "r²SCAN+rVV10 single point with band energies, 2 runs (34 atoms, 120 k-points, spin-polarised): 37 s (bands at 19 k-points) and 49 s (bands at 63 k-points) on 16 vCPUs (AMD EPYC).", "Together these used 2.3 vCPU-hours."]}}